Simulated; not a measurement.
{"formula": "Ba2MgAg6In", "space_group": "C2/m", "property": "electric field gradients and quadrupole couplings", "method": {"name": "r²SCAN", "program": "dft", "known_error": "In our tests on 74 crystals, 83 quadrupole couplings of various elements lay typically 10% from the measured ones, and within 25% four times in five, though small ones can be far off."}, "notes": ["The gradients are for atoms at rest. Vzz is the tensor's principal value of largest size. A coupling is the size of eQVzz/h, for the isotope's tabulated quadrupole moment Q (Stone, IAEA, INDC(NDS)-0833, 2021). A site's number counts its element's sites in the structure's order.", "Spin–orbit coupling is left out, which can move the gradients at and beside In. In our tests it moved some heavy elements' by next to nothing, and Bi's in Bi₂Se₃ by over half."], "caution": "Some of these results are doubtful; see the notes after them.", "values": {"sites": {"Ba": {"Vzz_1e21_V_per_m2": -3.81, "asymmetry": 0.98, "isotope": "137Ba", "quadrupole_coupling_size_MHz": 21.8, "highest_NQR_line_MHz": 12.5}, "Mg": {"Vzz_1e21_V_per_m2": -2.09, "asymmetry": 0.26, "isotope": "25Mg", "quadrupole_coupling_size_MHz": 10.0, "highest_NQR_line_MHz": 2.97}, "Ag1": {"Vzz_1e21_V_per_m2": -6.9, "asymmetry": 0.34}, "Ag2": {"Vzz_1e21_V_per_m2": -6.77, "asymmetry": 0.25}, "In": {"Vzz_1e21_V_per_m2": 7.55, "asymmetry": 0.05, "Vzz_axis": "at 75° to its shortest bond (to Ag)", "isotope": "115In", "quadrupole_coupling_size_MHz": 141, "highest_NQR_line_MHz": 23.5}}}, "structure": {"cell": {"a": 13.538, "b": 5.889, "c": 9.27, "beta": 132.48}, "sites": [["Ba", "4i", 0.2443, 0, 0.6903], ["Mg", "2a", 0, 0, 0], ["Ag", "4i", 0.2484, 0, 0.0956], ["Ag", "8j", 0.0285, 0.2484, 0.7808], ["In", "2d", 0, 0.5, 0.5]], "relaxed_in": "r²SCAN", "starting_structure": "a calculated one from the Alexandria database"}, "ground_state": {"method": "r²SCAN", "program": "dft", "energy_above_hull_meV_per_atom": 98, "magnetic_order": "none"}, "notes_on_the_results": {"notes": ["By Löwdin's projections, In's p orbital along the axis of Vzz holds 0.87 electrons, and the two across it 0.93 each on average. These counts move charge from anions to cations, so they compare only between sites with like neighbours, and to about 0.03 electron. In our tests an imbalance of under 0.2 electron followed the gradient poorly.", "At Ba, Mg, Ag1 and Ag2, a coarser mesh of k-points may change the gradient by up to a quarter, or by 0.04 × 10²¹ V/m² where it is small.", "Where the asymmetry is near 1, Vzz's sign and axis say little."]}, "run_times": {"this_property": ["r²SCAN single point with electric field gradients, 2 runs (10 atoms): 24 s (768 k-points) and 50 s (1,440 k-points) on 16 vCPUs (Intel Xeon).", "r²SCAN single point (10 atoms, 360 k-points): 33 s on 16 vCPUs (Intel Xeon).", "Together these used 29 vCPU-minutes."]}}